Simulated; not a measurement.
{"formula": "NaCaAlH6", "space_group": "F-43m", "property": "refractive index and optical absorption", "method": {"name": "r²SCAN by independent particles, moved to HSE06's gap, without excitons, local fields, phonons or spin–orbit coupling", "program": "dft", "known_error": "In our tests on 54 crystals with direct gaps over 1.2 eV, it missed the refractive index measured below the gap by 3% on average, while Abbe numbers were about a quarter too high, and absorption near the edge was often only half the measured."}, "notes": ["The onsets share the error of HSE06's gap. In our tests on 150 semiconductors to which it gave 1 to 4 eV, HSE06 missed the measured gap by 0.3 eV on average, and was up to about 1 eV too narrow in ionic ones.", "The remaining notes are on the crystal's structure and ground state.", "The gap in r²SCAN is typically 20 to 30% too narrow, by our tests."], "structure": {"cell": {"a": 7.141}, "sites": [["Na", "4a", 0, 0, 0], ["Ca", "4b", 0.5, 0.5, 0.5], ["Al", "4c", 0.25, 0.25, 0.25], ["H", "24g", 0.0088, 0.25, 0.25]], "relaxed_in": "r²SCAN", "starting_structure": "a calculated one, made by putting other elements into a structure from the Materials Project or the Crystallography Open Database and relaxing it with the learned potential PET-OMat"}, "values": {"refractive_index_at_long_wavelengths": 1.92, "electronic_permittivity": 3.7, "refractive_index_at_589_nm": 1.98, "abbe_number": 21, "onset_of_direct_absorption_at_1_per_μm_eV": 4.43, "onset_above_band_gap_eV": 1.22, "onset_of_direct_absorption_at_10_per_μm_eV": 4.89, "direct_absorption_at_589_nm_per_μm": 0, "efficiency_of_an_ideal_solar_cell_0.5_μm_thick_by_direct_absorption_percent": 0.1}, "ground_state": {"method": "r²SCAN", "program": "dft", "energy_above_hull_meV_per_atom": 20, "magnetic_order": "none"}, "notes_on_the_results": {"notes": ["Every transition is moved up by 0.47 eV, which makes the least direct gap 3.21 eV, as in HSE06. That is also its band gap.", "The transition across r²SCAN's least direct gap, at X, is forbidden or nearly so: its Kane energy 2|p|²/m is under 0.01 eV. The first transition at that point whose mean Kane energy is 1 eV or more lies 1.63 eV higher.", "Direct absorption that is under 1 per μm, but can still matter in a thick piece, begins at the least direct gap of 3.21 eV.", "Up to 10 eV, the mean ε₂, smoothed by 0.1 eV, has peaks of 6.3 at 5.9 eV, 7.0 at 7.3 eV and 3.8 at 9.6 eV."]}, "run_times": {"this_property": ["HSE06 single point with band energies (9 atoms, 5×5×5 k-mesh, bands at 1 k-point): 5 s on 16 vCPUs (Intel Xeon).", "r²SCAN single point with independent-particle optics (9 atoms, 6×6×6 k-mesh, 42 bands, k·p interpolation between the k-points): 22 s on 4 vCPUs (Intel Xeon).", "r²SCAN single point with independent-particle optics (9 atoms, 6×6×6 k-mesh, 1 k-point for the optics, 19 empty bands): 9 s on 4 vCPUs (Intel Xeon).", "Together these used 3.4 vCPU-minutes."]}}